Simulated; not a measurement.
{"formula": "Na2Ag2CdCl6", "space_group": "C2/m", "property": "electric field gradients and quadrupole couplings", "method": {"name": "r²SCAN", "program": "dft", "known_error": "In our tests on 74 crystals, 83 quadrupole couplings of various elements lay typically 10% from the measured ones, and within 25% four times in five, though small ones can be far off."}, "notes": ["The gradients are for atoms at rest. Vzz is the tensor's principal value of largest size. A coupling is the size of eQVzz/h, for the isotope's tabulated quadrupole moment Q (Stone, IAEA, INDC(NDS)-0833, 2021). A site's number counts its element's sites in the structure's order.", "The remaining notes are on the crystal's structure and ground state.", "r²SCAN puts Cu's and Ag's filled d levels too high, so such a compound's gap is typically 1 to 2 eV too narrow, and can close."], "structure": {"cell": {"a": 6.878, "b": 11.796, "c": 6.681, "beta": 109.06}, "sites": [["Na", "4g", 0, 0.3362, 0], ["Ag", "4h", 0, 0.173, 0.5], ["Cd", "2a", 0, 0, 0], ["Cl", "4i", 0.2329, 0, 0.7645], ["Cl", "8j", 0.2316, 0.1641, 0.244]], "relaxed_in": "r²SCAN", "starting_structure": "a calculated one from the Alexandria database"}, "values": {"sites": {"Na": {"Vzz_1e21_V_per_m2": 0.33, "asymmetry": 0.19, "isotope": "23Na", "quadrupole_coupling_size_MHz": 0.832, "highest_NQR_line_MHz": 0.418}, "Ag": {"Vzz_1e21_V_per_m2": -3.75, "asymmetry": 0.09}, "Cd": {"Vzz_1e21_V_per_m2": -5.01, "asymmetry": 0.19}, "Cl1": {"Vzz_1e21_V_per_m2": 3.61, "asymmetry": 0.18, "Vzz_axis": "towards a neighbouring Cd", "isotope": "35Cl", "quadrupole_coupling_size_MHz": 7.13, "highest_NQR_line_MHz": 3.58}, "Cl2": {"Vzz_1e21_V_per_m2": -7.11, "asymmetry": 0.78, "Vzz_axis": "towards a neighbouring Na", "isotope": "35Cl", "quadrupole_coupling_size_MHz": 14.1, "highest_NQR_line_MHz": 7.7}}}, "ground_state": {"method": "r²SCAN", "program": "dft", "energy_above_hull_meV_per_atom": 13, "magnetic_order": "none"}, "notes_on_the_results": {"notes": ["By Löwdin's projections, Cl1's p orbital along the axis of Vzz holds 1.86 electrons, and the two across it 1.91 each on average; Cl2's p orbital along the axis of Vzz holds 1.95 electrons, and the two across it 1.87 each on average. These counts move charge from anions to cations, so they compare only between sites with like neighbours, and to about 0.03 electron. In our tests an imbalance of under 0.2 electron followed the gradient poorly."]}, "run_times": {"this_property": ["r²SCAN single point with electric field gradients (11 atoms, 180 k-points): 22 s on 4 vCPUs (Intel Xeon).", "r²SCAN single point (11 atoms, 180 k-points): 27 s on 4 vCPUs (Intel Xeon).", "Together these used 3.3 vCPU-minutes."]}}